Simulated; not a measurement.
{"formula": "C13H11N3O3", "space_group": "Pc", "property": "orbital make-up of the electronic states", "method": {"name": "r²SCAN+rVV10, with Löwdin's projections of the states", "program": "our DFT code", "known_error": "In our tests on 61 crystals, our DFT code and VASP agreed within 0.05 eV on a centre and 1 point on a share nine times in ten, but another choice of orbitals often changes a share by 10 to 60% of itself, and typically moves a centre by 0.1 eV, or by 0.3 for an early metal's d and 0.7 for a metal's p."}, "notes": ["Our DFT code projects the states on free atoms' orbitals, made orthogonal by Löwdin's method, and our own script averages over energy, so counts and shares are approximate.", "A shell's centre is the mean energy of the middle 80% of its filled states, over all its element's atoms, and its marks are the means around their 10% and 90% points. Its count includes its share of the bonds, so a formally empty shell has one too.", "Energies are from the valence-band top, and states are counted down to −12 eV. A shell may have gaps between its marks, so its centre is a mean and needn't be a level. Weight in a distant band can pull a mark far out, and the centre too.", "The shares of the highest filled and the lowest empty state are means over any states that are degenerate with them. Those within 0.3 eV can differ, since a flatter band nearby can outweigh that state.", "The rest of the states lies in shells that aren't named, such as most elements' outer s, or in no orbital, as between the atoms."], "caution": "Some of these results are doubtful; see the notes after them.", "structure": {"cell": {"a": 5.001, "b": 9.683, "c": 11.512, "beta": 90.5}, "sites": [["C", "2a", 0, 0.0014, 0], ["C", "2a", 0.0267, 0.4489, 0.5053], ["C", "2a", 0.0557, 0.4796, 0.1125], ["C", "2a", 0.0919, 0.1801, 0.8569], ["C", "2a", 0.1941, 0.0553, 0.0718], ["C", "2a", 0.1956, 0.3385, 0.4805], ["C", "2a", 0.2613, 0.4797, 0.689], ["C", "2a", 0.2902, 0.2323, 0.9272], ["C", "2a", 0.3448, 0.1709, 0.0359], ["C", "2a", 0.3965, 0.3009, 0.558], ["C", "2a", 0.4322, 0.3723, 0.6621], ["C", "2a", 0.8817, 0.3678, 0.1443], ["C", "2a", 0.9483, 0.0637, 0.8924], ["H", "2a", 0.049, 0.2272, 0.7736], ["H", "2a", 0.1668, 0.282, 0.4001], ["H", "2a", 0.2391, 0.0073, 0.1547], ["H", "2a", 0.285, 0.4647, 0.2704], ["H", "2a", 0.4015, 0.3218, 0.8998], ["H", "2a", 0.5262, 0.2155, 0.5361], ["H", "2a", 0.5926, 0.3432, 0.7209], ["H", "2a", 0.569, 0.176, 0.1878], ["H", "2a", 0.7385, 0.4374, 0.9607], ["H", "2a", 0.9066, 0.3217, 0.2304], ["H", "2a", 0.8876, 0.0884, 0.5262], ["O", "2a", 0.645, 0.1051, 0.3416], ["O", "2a", 0.694, 0.0699, 0.7257], ["O", "2a", 0.8396, 0.4846, 0.4265], ["N", "2a", 0.538, 0.2209, 0.108], ["N", "2a", 0.6971, 0.325, 0.0735], ["N", "2a", 0.7521, -0.0077, 0.3163]], "relaxed_in": "r²SCAN+rVV10", "starting_structure": "a measured one from the Crystallography Open Database"}, "values": {"filled_shells": {"C 2p": {"electrons_per_atom": 2.7, "centre_eV": -5.25, "lower_mark_eV": -9.8, "upper_mark_eV": -1.4}, "H 1s": {"electrons_per_atom": 0.6, "centre_eV": -6.48, "lower_mark_eV": -10.3, "upper_mark_eV": -3.6}, "O 2p": {"electrons_per_atom": 4.5, "centre_eV": -4.47, "lower_mark_eV": -9.1, "upper_mark_eV": -1.8}, "N 2p": {"electrons_per_atom": 2.7, "centre_eV": -6.29, "lower_mark_eV": -9.7, "upper_mark_eV": -1.3}}, "shares_within_0.3_eV_of_the_valence_band_top_percent": {"C 2p": 57, "N 2p": 29, "O 2p": 13, "the rest": 1}, "shares_within_0.3_eV_of_the_conduction_band_bottom_percent": {"O 2p": 35, "C 2p": 35, "N 2p": 27, "the rest": 3}, "shares_of_the_highest_filled_state_percent": {"C 2p": 55, "N 2p": 32, "O 2p": 12, "the rest": 1}, "shares_of_the_lowest_empty_state_percent": {"C 2p": 36, "O 2p": 34, "N 2p": 26, "the rest": 3}}, "ground_state": {"method": "r²SCAN+rVV10", "program": "our DFT code", "energy_above_hull_meV_per_atom": 341, "magnetic_order": "none"}, "notes_on_the_results": {"notes": ["What a shell has below the lowest energy that is counted, as in the 2s bands of N, O and F, is left out, so its count can be short. That limit may run through a band here, so the marks and centres of H 1s may depend on it.", "The remaining notes are on the crystal's structure and ground state.", "Its volume ends 8% smaller than in the measured structure from which it began. The calculation leaves out thermal and zero-point expansion.", "In our tests on crystals of molecules, so narrow a gap in r²SCAN+rVV10 was typically 25 to 40% narrower than HSE06's, which may itself be too narrow."]}, "run_times": {"this_property": ["Our DFT code, r²SCAN+rVV10 single point with density of states (60 atoms, 45 k-points, 330-point k-mesh for the density of states): 3.5 min on 16 vCPUs (AMD EPYC)."]}}